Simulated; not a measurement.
{"formula": "LaPt6Ge3Si", "space_group": "P-6m2", "property": "optical response and colour of a metal", "method": {"name": "r²SCAN", "program": "dft", "known_error": "In our tests on 21 metals, its reflectance near 633 nm missed the measured one by 4 percentage points in the median, but by 19 to 28 in copper, TiN and AuAl₂, and in an earlier test by 38 in VN."}, "notes": ["The spectrum is that of independent particles, without local fields or spin–orbit coupling. The free electrons' damping isn't calculated, but taken as 0.1 eV. The transitions between bands are smeared by 0.1 eV, and their lifetimes, which would smooth peaks and dips, are left out.", "A reflectance is a flat surface's at normal incidence, and the colour is that of its mirror reflection in daylight. They and ε are means over polarisations. The film is free-standing and has that mean ε, and the sunlight is AM1.5G. The sphere is far smaller than the wavelength, and a value for a range is a mean over photon energy.", "r²SCAN misplaces the f levels of La, so the transitions from or to them are unreliable.", "The lowest plasmon is taken as the first energy at which ε₁ rises through zero with an ε₂ under 2, or under 5 if that zero is sharp. The strongest peak of energy loss can lie far higher. Over 8 eV ε₁ often grazes zero, so the plasmon can be many eV wide, and another zero could have counted. Its energy hasn't been tested against measurement."], "values": {"unscreened_plasma_energy_of_free_electrons_eV": 2.81, "least_unscreened_plasma_energy_over_polarisations_eV": 2.47, "polarisation_of_plasmon_and_onset": "along c", "lowest_plasmon_eV": 16.75, "interband_onset_eV": null, "reflectance_percent": {"450 nm": 47, "550 nm": 45, "633 nm": 49, "650 nm": 49}, "permittivity_at_633_nm": {"ε1": 3.2, "ε2": 18}, "interband_ε2": {"0.5 eV": 49, "0.75 eV": 47, "1 eV": 42, "1.25 eV": 26, "1.5 eV": 21, "2 eV": 17, "3 eV": 13, "5 eV": 9.6}, "colour_CIELAB": {"L*": 74, "a*": 2, "b*": 0, "C*": 2}, "sunlight_absorbed_by_an_opaque_piece_percent": 47, "daylight_through_a_10_nm_film_percent": 28, "width_of_hyperbolic_range_eV": 0.0, "absorption_of_a_small_sphere_in_water_um2_per_um3": {"400 to 700 nm": 14, "700 to 1350 nm": 5.8}, "mean_interband_ε2_from_800_to_2500_nm": 37}, "structure": {"cell": {"a": 7.239, "c": 4.036}, "sites": [["La", "1a", 0, 0, 0], ["Pt", "3j", 0.5308, 0.4692, 0], ["Pt", "3k", 0.1999, 0.8001, 0.5], ["Ge", "3k", 0.8066, 0.1934, 0.5], ["Si", "1c", "1/3", "2/3", 0]], "relaxed_in": "r²SCAN", "starting_structure": "a calculated one from the Open Quantum Materials Database"}, "ground_state": {"method": "r²SCAN", "program": "dft", "energy_above_hull_meV_per_atom": 67, "magnetic_order": "none"}, "notes_on_the_results": {"notes": ["The free electrons' plasma energy is 2.81 eV (2.5 across c and 3.4 along c). The plasmon is given for light polarised along c, where the crystal conducts best. That polarisation's ε₁ first rises through zero at 0.59 eV, but with an ε₂ of 53 that is too damped to count as a plasmon. The lowest zero that is sharp, or has little loss, is the plasmon at 16.75 eV.", "For light polarised along c, the ε₂ of the transitions between bands is already over 1 at 0.3 eV, the lowest energy that is looked at, so no onset is given. A clear window, in which it stays under 1 just above the plasmon, is looked for only where the plasmon lies under 5 eV.", "At 633 nm, by axis, ε is 1.7 + 20i across c and 6.2 + 14i along c. Depending on the polarisation, it reflects 52% across c and 42% along c, a contrast of 10 points.", "The absorption of a small sphere of it in water has no strong, clear peak between 0.5 and 5 eV, but rises to 47 μm² per μm³ by 5 eV. The sphere's plasmon needs ε₁ near −3.5 and a small ε₂.", "From 4.78 eV to 6.71 eV, ε₁ is negative for one polarisation and positive for another, and that is the widest of several such stretches. But to count as hyperbolic it has to be larger in size than ε₂ in both, and no such range is 0.05 eV wide. Within that stretch it comes nearest at 5.39 eV, where ε is 1.4 + 9.7i across c and −1.4 + 9.5i along c."]}, "run_times": {"this_property": ["r²SCAN single point with independent-particle optics (11 atoms, 396 k-points, 182 bands, k·p interpolation between the k-points): 2.5 min on 4 vCPUs (Intel Xeon)."]}}